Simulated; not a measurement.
{"formula": "SiC", "space_group": "P6_3mc", "property": "point defect", "of": {"defect": "P on C's site", "site": ["C", "2a", 0, 0, 0.297]}, "method": {"name": "DD-RSH-CAM supercell at one k-point, with the atoms held where r²SCAN left them after a search in PBEsol, and corrected for its size", "program": "VASP 6.6.1, with our DFT code for the band gap and the permittivities, and pydefect 0.10.1 for the correction", "known_error": "Seventeen donors' levels were 0.19 eV from measured ones on average, but the six deeper than 0.1 eV were 0.4 off and the worst 1.7."}, "notes": ["The exact exchange is cut off at 8.9 Å, the radius of a sphere of the supercell's volume, but the nearest images lie only 9.2 Å apart. A bond's or an ion's electrons spread over an Å or two, so they partly exchange with their own copies, which lowers the valence band, and can put a level in DD-RSH-CAM too high in the gap by perhaps 0.2 eV.", "The remaining notes are on the crystal's structure and ground state.", "The gap in r²SCAN is typically 20 to 30% too narrow, by our tests."], "caution": "Some of these results are doubtful; see the notes after them.", "values": {"stable_charges": null, "transition_levels": null}, "structure": {"cell": {"a": 3.078, "c": 40.289}, "sites": [["Si", "2a", 0, 0, 0], ["Si", "2a", 0, 0, 0.125], ["Si", "2a", 0, 0, 0.2501], ["Si", "2b", "1/3", "2/3", 0.0625], ["Si", "2b", "1/3", "2/3", 0.3125], ["Si", "2b", "1/3", "2/3", 0.4376], ["Si", "2b", "1/3", "2/3", 0.6876], ["Si", "2b", "1/3", "2/3", 0.8751], ["C", "2a", 0, 0, 0.0469], ["C", "2a", 0, 0, 0.1719], ["C", "2a", 0, 0, 0.297], ["C", "2b", "1/3", "2/3", 0.1095], ["C", "2b", "1/3", "2/3", 0.3594], ["C", "2b", "1/3", "2/3", 0.4844], ["C", "2b", "1/3", "2/3", 0.7346], ["C", "2b", "1/3", "2/3", 0.9221]], "relaxed_in": "r²SCAN", "starting_structure": "a calculated one from the Materials Project"}, "ground_state": {"method": "r²SCAN", "program": "our DFT code", "energy_above_hull_meV_per_atom": 0, "magnetic_order": "none"}, "notes_on_the_results": {"notes": ["Charges from +1 to −1 were calculated, in a supercell of 288 atoms whose images lie 9.2 Å apart. There, at one mean-value k-point, away from Γ, VASP relaxed twelve defect structures with PBEsol, and then, with r²SCAN, the best at each charge that the defect held. A relaxation stops, often at its first step in the second functional, once it is predicted to gain under 4 meV more in the first or 8 meV in the second, and that gain is counted. One that runs out of steps may have up to 50 meV left. The size correction (after Kumagai and Oba) uses a static permittivity of 9.8 to 10.3 by axis. Of three sites it is on the one that is lowest at a charge of +1, by 0.03 and 0.05 eV in PBEsol. Its other charges were started only there, and on another site its levels may differ. Of the eight sites that C has, only three were calculated.", "VASP then ran DD-RSH-CAM on three of the defect's structures and on the perfect cell, with the atoms held. Those are the states that were stable in r²SCAN or might become so, and the hybrid hasn't tested any other charge. The valence-band top is the perfect cell's highest level, moved by r²SCAN's step from its k-point to the true top, and the gap of 3.1 eV is DD-RSH-CAM's by our DFT code. DD-RSH-CAM's share of exact exchange falls from 100% at short range to 15% at long range, which is the inverse of the crystal's electronic permittivity, and is half way between at 0.3 Å.", "Its levels in DD-RSH-CAM aren't settled, since the exact exchange reaches too far for a supercell of this shape.", "Counting from the valence-band top, the study from r²SCAN's energies, in HSE06's gap of 2.9 eV, has (+1/0) shallow, about 0.07 eV from the conduction-band bottom by a hydrogen-like model.", "These further numbers aren't settled. By DD-RSH-CAM's own states, at +1, 0 and −1, the charge is +1 throughout the gap.", "The remaining notes are on the crystal's structure and ground state.", "One structure of this formula that might lie lower, SiC (a second form in space group R3m, with 98 atoms in its primitive cell), went uncalculated, so the energy above the hull may be too low."]}, "run_times": {"this_property": ["Our DFT code, r²SCAN DFPT permittivity and Born charges with their ground state (32 atoms, 64 k-points, further k-points of its own for the field's response): 43 s on 16 vCPUs (AMD EPYC).", "Our DFT code, RPA@r²SCAN dielectric matrix at one q-point with its ground state (32 atoms, 9 k-points, 1,379 empty bands, 150 eV screening cutoff): 1.9 min on 16 vCPUs (AMD EPYC).", "Our DFT code, DD-RSH-CAM single point (32 atoms, 64 k-points): 1.8 min on 16 vCPUs (AMD EPYC).", "Our DFT code, r²SCAN single point (32 atoms, 64 k-points): 8 s on 4 vCPUs (AMD EPYC).", "Our DFT code, HSE06 single point (32 atoms, 64 k-points): 62 s on 16 vCPUs (AMD EPYC).", "Our DFT code, r²SCAN single point with band energies (32 atoms, 100 k-points, bands at 4 k-points): 11 s on 4 vCPUs (AMD EPYC).", "Our DFT code, r²SCAN DFPT Γ-point phonons, permittivity and Born charges with their ground state (32 atoms, 64 k-points, further k-points of its own for the field's response): 94 s on 16 vCPUs (AMD EPYC).", "pydefect, finite-size charge corrections, 14 runs: 3 to 7 s each on 4 vCPUs, summing to 65 s.", "Its runs, timed or not, include those on the perfect crystal, and the semilocal search for the defect's structures."]}}